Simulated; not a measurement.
{"formula": "EuRh2", "space_group": "Fd-3m", "property": "magnetic moments under pressure", "method": {"name": "r²SCAN, from cells of slightly less and more volume with the shape and atoms relaxed, at 0 K", "program": "dft", "known_error": "In our tests of r²SCAN on three strongly magnetic metals, the net moment's fall with pressure was within 12% of the measured one in two of them, but three times too small in YFe₂, and in 29 crystals whose d ln m/d ln V was 1 or more, another meta-GGA found no magnetic order in half, and typically differed by a factor of two in the rest."}, "notes": ["The remaining notes are on the crystal's structure and ground state.", "r²SCAN puts Eu's filled 4f levels too high, which narrows the gap of a compound of divalent Eu or closes it, and its volume can be 5% too small. It also binds trivalent Eu too weakly, by about 0.6 eV for each Eu atom beyond its usual error, in our test against measurement.", "r²SCAN can give a metal moments that are too large, or that the real one lacks, and can choose the wrong order."], "values": {"log_moment_slope_with_log_volume": 0.21, "hydrostatic_bulk_modulus_GPa": 136}, "structure": {"origin_choice": 2, "cell": {"a": 7.591}, "sites": [["Eu", "8a", 0.125, 0.125, 0.125], ["Rh", "16d", 0.5, 0.5, 0.5]], "relaxed_in": "r²SCAN", "starting_structure": "a measured one from the Crystallography Open Database"}, "ground_state": {"method": "r²SCAN", "program": "dft", "energy_above_hull_meV_per_atom": 0, "magnetic_order": "ferromagnetic"}, "notes_on_the_results": {"notes": ["With 2% less and more volume (steps of 0.02 in ln V), and the shape and atoms relaxed, in the same magnetic order, the pressure changes by +2.86 and −2.59 GPa, which is a bulk modulus of 136 GPa.", "The integral of the spin density's size, which is 2.55 μB per atom, changes by −0.40% when squeezed and by +0.43% when stretched, so d ln m/d ln V is 0.21. The net moment changes by +0.008 and −0.010 μB per formula unit."]}, "run_times": {"this_property": ["r²SCAN relaxation in a fixed cell, 3 runs (6 atoms, 9×9×9 k-mesh, spin-polarised, 1 step): 6 to 8 s each on 16 vCPUs (AMD EPYC), summing to 21 s."]}}